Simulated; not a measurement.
{"formula": "DyAl3Cl12", "space_group": "P3_112", "property": "refractive index and optical absorption", "method": {"name": "r²SCAN+rVV10 by independent particles, moved to HSE06's gap, without excitons, local fields, phonons or spin–orbit coupling", "program": "our DFT code", "known_error": "We have no test with 4f electrons held in the core, and in our tests on 54 other crystals with direct gaps over 1.2 eV, it missed the refractive index measured below the gap by 3% on average."}, "notes": ["The onsets rest on HSE06's gap, which is too narrow in such halides, and leave out excitons, which lower a real edge and so take back part of that error. In our tests on five, that gap lay from 1.5 eV under the measured edge of absorption to 0.3 above it.", "The remaining notes are on the crystal's structure and ground state.", "Dy is calculated as trivalent, with its 4f electrons held in the core, so their moment and levels are left out. Its PAW file is pslibrary's, regenerated with an added f projector that was set by agreement with VASP.", "The gap in r²SCAN+rVV10 is usually too narrow, but the 4f levels that are left out, above all Pr's and Tb's, can really lie inside a wide gap, and make the real one narrower still."], "values": {"refractive_index_at_long_wavelengths": 1.63, "electronic_permittivity": 2.66, "refractive_index_at_589_nm": 1.65, "refractive_index_at_589_nm_by_polarisation": {"across c": 1.65, "along c": 1.64}, "birefringence_at_long_wavelengths": 0.009, "birefringence_at_589_nm": 0.009, "abbe_number": 48, "onset_of_direct_absorption_at_1_per_μm_eV": 5.75, "onset_above_band_gap_eV": 0.04, "onset_of_direct_absorption_at_10_per_μm_eV": 7.24, "direct_absorption_at_589_nm_per_μm": 0, "efficiency_of_an_ideal_solar_cell_0.5_μm_thick_by_direct_absorption_percent": 0.0}, "structure": {"cell": {"a": 10.331, "c": 15.305}, "sites": [["Dy", "3a", 0.1689, 0.8311, "1/3"], ["Al", "3b", 0.9286, 0.0714, "5/6"], ["Al", "6c", 0.0305, 0.4434, 0.2653], ["Cl", "6c", 0.0092, 0.1754, 0.5147], ["Cl", "6c", 0.0208, 0.4775, 0.6087], ["Cl", "6c", 0.1589, 0.3401, 0.2846], ["Cl", "6c", 0.1616, 0.5028, 0.8041], ["Cl", "6c", 0.2796, 0.1297, 0.3849], ["Cl", "6c", 0.5007, 0.1808, 0.8753]], "relaxed_in": "r²SCAN+rVV10", "starting_structure": "a measured one from the Crystallography Open Database"}, "ground_state": {"method": "r²SCAN+rVV10", "program": "our DFT code", "energy_above_hull_meV_per_atom": 39, "magnetic_order_without_4f_moments": "none"}, "notes_on_the_results": {"notes": ["Every transition is moved up by 0.98 eV, which makes the least direct gap 5.70 eV, as in HSE06. That is also its band gap.", "The transition across r²SCAN+rVV10's least direct gap, at Γ, is forbidden or nearly so: its Kane energy 2|p|²/m is under 0.01 eV. The first transition at that point whose mean Kane energy is 1 eV or more lies 1.60 eV higher.", "The polarisations' onsets lie close together: their spread, from where one reaches 1 per μm to where all do, is 0.01 eV.", "Up to 13 eV, the mean ε₂, smoothed by 0.1 eV, has peaks of 3.8 at 10.0 eV and 4.2 at 11.4 eV.", "Local fields would lower the index and the absorption most for light polarised perpendicular to its chains. The 4f electrons of Dy are held in the core, so every transition from or to them is missing, and the real crystal can absorb light below these onsets.", "The remaining notes are on the crystal's structure and ground state.", "Its volume ends 5% smaller than in the measured structure from which it began. The calculation leaves out thermal and zero-point expansion."]}, "run_times": {"this_property": ["Our DFT code, HSE06 single point with band energies (48 atoms, 3 k-points, bands at 3 k-points): 4.6 min on 32 vCPUs (AMD EPYC).", "Our DFT code, r²SCAN+rVV10 single point with independent-particle optics (48 atoms, 18 k-points, 418 bands, k·p interpolation between the k-points): 98 s on 16 vCPUs (AMD EPYC).", "Our DFT code, r²SCAN+rVV10 single point with independent-particle optics (48 atoms, 18 k-points, 1 k-point for the optics, 150 empty bands): 71 s on 16 vCPUs (AMD EPYC).", "Together these used 3.2 vCPU-hours."]}}